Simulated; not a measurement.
{"formula": "BiGaRuO6", "space_group": "P4_2nm", "property": "altermagnetism and spin splitting", "method": {"name": "r²SCAN", "program": "dft", "known_error": "Its classing of a given order agreed with a second analysis for all 137 antiferromagnets in our tests, so it is as sure as the calculated order and structure."}, "notes": ["The values leave out spin–orbit coupling.", "The remaining notes are on the crystal's structure and ground state.", "The magnetic orders were compared without spin–orbit coupling, which is strong on Ru, and can change which is lowest.", "r²SCAN can choose the wrong magnetic order, or give one to a crystal that really has none."], "caution": "The crystal's structure or ground state is in some doubt; see the notes after the results.", "values": {"is_altermagnet": false, "largest_spin_moment_within_a_sphere_μB": 1.15, "best_other_order_less_best_altermagnet_meV_per_magnetic_atom": -18}, "structure": {"cell": {"a": 4.68, "c": 9.48}, "sites": [["Bi", "2a", 0, 0, 0], ["Ga", "2a", 0, 0, 0.3314], ["Ru", "2a", 0, 0, 0.6664], ["O", "4c", 0.1785, 0.1785, 0.498], ["O", "4c", 0.1974, 0.1974, 0.8185], ["O", "4c", 0.2023, 0.2023, 0.1757]], "relaxed_in": "r²SCAN", "starting_structure": "a calculated one from the Alexandria database"}, "ground_state": {"method": "r²SCAN", "program": "dft", "energy_above_hull_meV_per_atom": 42, "magnetic_order": "antiferromagnetic"}, "notes_on_the_results": {"notes": ["In the calculated order, spins are opposed in all of the Ru–Ru pairs at 4.68 Å and in half at 5.78 Å. The real crystal's pattern can be another.", "It isn't an altermagnet, since a translation takes one spin's atoms to the other's, which makes the two spins' bands the same at every k-point. Of the orders that were searched, the best altermagnet lies 18 meV per Ru higher. That compares the best order of each sort on the structure and k-points of the search's rougher runs, and so leaves out what each gains by relaxing.", "The remaining notes are on the crystal's structure and ground state.", "The ground state's band edges weren't searched for again with spin–orbit coupling, so its gap with that may be too wide.", "Without a U, the gap in r²SCAN of a compound with moments on an open d shell can be several times too narrow."]}}